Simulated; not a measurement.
{"material": "amorphous B₂O₃ on monolayer MoS₂", "family": "amorphous insulators on monolayer channels", "design": {"channel": "MoS2", "host": "B", "guest": null, "share": 0.4, "nitrogen": 0}, "what": "band alignment of amorphous B₂O₃ and monolayer MoS₂, as the mean of 9 stacks", "method": "A stack is periodic, with one perfect trigonal prismatic sheet of 12 formula units between the two faces of a film of the insulator. The film was melted and quenched alone by the learned potential PET-MAD, with every mass set to 25 u, and four hydrogens on each face, which extra anions balance (two H₂O in an oxide). Restraints kept it within 21 Å, the anions apart, and each hydrogen on an anion near its face. That potential, with D3's dispersion, laid the sheet on the film and set the stack's height. Then r²SCAN+rVV10 relaxed its atoms for up to about eight steps at Γ, and r²SCAN at one other k-point lined up the sheet and the film's middle by the potentials at their atoms. The insulator's edges are medians over 6 cells of the glass alone, which PET-MAD quenched and r²SCAN relaxed. They are from PBE0 with 1/ε∞ of exact exchange, in one snapshot of PET-MAD's zero-point and 300 K vibrations. The sheet is cut from the 2H crystal, as r²SCAN+rVV10 relaxes that. Its edges are the free sheet's in HSE06, each moved as spin–orbit coupling moves r²SCAN's. The code is our DFT code, but for the crystal, the spin–orbit shifts and the glass's ε∞, which are VASP's. VASP is version 6.6.1, in our patched build r9 for the channel, and its unpatched build for the permittivity. Stacks and cells of the glass are tested by their structures, with limits of our own, and those that fail are left out of the means. A stack fails if its film flew apart in the melt, if its film is polarised, if it holds a molecule of N₂, or if it partly crystallised. A cell of the glass fails for either of the last two reasons, and also counts as partly crystallised if neighbouring cations' bond-order vectors q₆ overlap by over 0.5 on average. One with a bond between two anions is also run in r²SCAN on 2×2×2 k-points, and fails unless it has a gap of at least 0.5 eV there. Any that fail several tests are counted under only one. The method's own check against measurements was made without these tests. A film counts as polarised if its ions' formal charges, such as −2 for O, add up to a dipole of over 15 e Å, or if its potential varies by over 1 eV with depth. That potential is r²SCAN's at the atoms, less the bulk glass's, averaged over each of six layers 3 Å deep, and without the part that the two surfaces share in the median of this design's films. In 2 of the 6 cells of the glass that count, the relaxation stopped with a force of over 0.1 eV/Å left. The largest is 0.24 eV/Å. In 1 of the 6 cells of the glass that count, the conduction edge passes over a different number of empty levels in the snapshot than at rest, so its shift with the vibrations is partly a change of level. The optical permittivity is from r²SCAN in VASP.", "check_against_measurements": {"summary": "This method failed its check, against 20 barriers for holes by photoemission on MoS₂ and WS₂ of one or more layers. A change of insulator was 1.31 eV off (root mean square), where 0.5 was allowed and predicting no change gives 1.28. The values were 1.0 eV off, and the worst, one each of TiO₂ and ZnO, 2.5 eV. Three changes of channel on silica were 0.95 eV off, against 0.57. Six conduction edges by internal photoemission were from 0.4 eV too low to 1.4 eV too high. These figures are from before hydrogen was tethered to the anions in the melt. The channel's gap, which the barrier for electrons subtracts, is unchecked, as are the density, the permittivity and the bonds.", "properties": {}}, "caveats": ["A stack has a gap if r²SCAN gives it over 0.3 eV at its one k-point. The others are averaged in, and the mean is unsound if they are the majority.", "By our own rule, a cell is partly crystallised if its cations' strongest Bragg peak is over half a perfect crystal's. Glassy ones have 0.15 to 0.4 of it, and some lie between.", "The hybrid's gaps of these glasses can miss those of real films by about 2 eV either way. Silica's is 9.9 eV against a measured 8.9 (Afanas'ev and Stesmans, 2000).", "The quick quench leaves defects in some films, such as molecules of water, or silicon with under four anions."], "caution": "Some of these results are doubtful; see the notes after them.", "percent_of_stacks_with_a_gap": 100.0, "channel_gap_ev": 2.088, "values": {"electron_barrier_ev": 3.7, "hole_barrier_ev": 4.595, "insulator_gap_ev": 10.383, "density_g_cm3": 1.553, "optical_permittivity": 1.93}, "standard_errors_of_sampling": {"electron_barrier_ev": 0.111, "hole_barrier_ev": 0.167, "insulator_gap_ev": 0.211, "density_g_cm3": 0.052, "optical_permittivity": 0.038}, "standard_deviation_between_stacks_ev": 0.232, "with_the_glass_edges_from": {"r2scan": {"electron_barrier_ev": 2.605, "hole_barrier_ev": 1.907}, "hse06": {"electron_barrier_ev": 2.725, "hole_barrier_ev": 2.812}, "dielectric_dependent_pbe0_at_rest": {"electron_barrier_ev": 3.819, "hole_barrier_ev": 5.008}}, "tests_of_the_structures": {"stacks": {"calculated": 16, "passed": 9, "polarised": 7}, "cells_of_the_glass": {"calculated": 6, "passed": 6}}, "estimate_for_four_sheets": {"how": "No such stack was calculated. Four free sheets' edges are placed by the potentials at their outermost sheet's atoms, in the monolayer's line-up. They are from a 6×6 k-mesh, which can widen the gap by about 0.1 eV.", "electron_barrier_ev": 3.708, "hole_barrier_ev": 5.135, "channel_gap_ev": 1.541}, "definitions": "The barrier for holes is the channel's valence edge less the insulator's, and that for electrons is the insulator's conduction edge less the channel's. By our own rule, the glass's valence edge passes over one filled level for every 20 anions, which in oxides usually puts it 0.2 to 0.7 eV under the highest, and with nitrogen can put it further. Its conduction edge passes over up to as many empty levels that are spread over fewer than ten atoms.", "notes_on_the_results": {"caveats": ["The barriers rest on the dipoles of the film's faces, which the potential and the assumed amount of hydrogen set, and the standard errors leave that out. The potential feels no long-range field, and nothing keeps a film unpolarised. So a stack's barriers are for the film's middle, between faces whose own can differ by up to 1 eV in the stacks that count. An insulator that is grown on a sheet may meet it quite differently, and its screening of the sheet's gap isn't included."]}, "run_times": ["r²SCAN and HSE06 on the channel in our DFT code, 2 runs (3 to 12 atoms): 8 to 30 s each on 16 vCPUs (AMD EPYC, Intel Xeon).", "melt, quench and vibrations of the glass with PET-MAD, 6 runs (130 atoms): 1,594 to 1,760 s each on 4 vCPUs (Intel Xeon).", "r²SCAN relaxation of the glass in our DFT code, 6 runs (130 atoms): 505 to 1,236 s each on 16 vCPUs (AMD EPYC, Intel Xeon).", "levels of the glass in our DFT code, once with HSE06 and twice with dielectric-dependent PBE0, 6 runs (130 atoms): 222 to 370 s each on 16 vCPUs (AMD EPYC, Intel Xeon).", "melt and quench of the film with PET-MAD, 16 runs (157 atoms): 2,784 to 7,481 s each on 4 vCPUs (AMD EPYC).", "relaxation of the sheet on the film with PET-MAD and D3, 16 runs (193 atoms): 458 to 1,107 s each on 4 vCPUs (AMD EPYC, Intel Xeon).", "r²SCAN+rVV10 relaxation of the stack in our DFT code, 16 runs (193 atoms): 52 to 157 s each on 16 vCPUs (AMD EPYC, Intel Xeon)."]}